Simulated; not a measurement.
{"formula": "Fr2LiLaI6", "space_group": "Fm-3m", "property": "relaxed structure and formation energy", "method": {"name": "r²SCAN+rVV10", "program": "our DFT code", "known_error": "On compounds with a large volume per atom in our tests, it missed measured formation enthalpies by 0.06 eV per atom and volumes by 1.7% on average."}, "notes": ["A learned potential took the relaxation's first steps, and DFT finished it. No distortion of lower symmetry was looked for, except any that an order of spins or orbitals brings, so the crystal may be unstable against one.", "The values with spin–orbit coupling rest on a further run, with no atom moved. All the others leave it out. In our tests on six compounds, our DFT code and VASP differed by 0.01 eV per atom on average in the coupling's effect on the formation energy.", "The hull is built from a list of measured and predicted phases of these elements, in the same method. Most of those were relaxed by a learned potential and then loosely by DFT, which in a few left the potential's cell as it was.", "Our list of phases has no other structure of this formula, so none was compared.", "Nearly all the compounds of Fr from which the hull is built are copies of like elements' compounds, so a missing competing phase is likelier than usual.", "Francium has no stable isotope, so this crystal is radioactive.", "The gap of a halide in r²SCAN+rVV10 is typically 25 to 35% too narrow, by our tests.", "With spin–orbit coupling a gap in r²SCAN+rVV10 is usually too narrow, so it needn't be nearer the real one than the gap without."], "values": {"formation_energy_eV_per_atom": -1.689, "energy_above_hull_meV_per_atom": 3, "band_gap_eV": 3.52, "gap_is_direct": true, "least_direct_gap_eV": 3.52, "density_g_per_cm3": 5.05, "volume_Å3_per_atom": 44.52, "magnetic_order": "none", "formation_energy_with_spin_orbit_eV_per_atom": -1.674, "band_gap_with_spin_orbit_eV": 3.28, "least_direct_gap_with_spin_orbit_eV": 3.28, "dimensions_of_bonding": 3, "is_polar": false, "nearest_neighbours_Å": {"Li–I": 2.93, "La–I": 3.13, "Fr–I": 4.29}, "neighbours": {"Fr": "12 I at 4.29 Å [FrI₁₂ cuboctahedron]", "Li": "6 I at 2.93 Å [LiI₆ octahedron]", "La": "6 I at 3.13 Å [LaI₆ octahedron]", "I": "1 Li at 2.93 Å, 1 La at 3.13 Å and 4 Fr at 4.29 Å"}, "lowest_mixture_of_other_formulas": [{"formula": "Fr3LaI6", "space_group": "P4_2/m", "share_of_atoms": 0.667, "formation_energy_eV_per_atom": -1.774, "structure_is_by_analogy": true}, {"formula": "LiI", "space_group": "Fm-3m", "share_of_atoms": 0.2, "formation_energy_eV_per_atom": -1.365, "structure_is_from": "the Materials Project"}, {"formula": "LaI3", "space_group": "Cmcm", "share_of_atoms": 0.133, "formation_energy_eV_per_atom": -1.773, "structure_is_from": "the Materials Project"}], "energy_above_that_mixture_meV_per_atom": 3}, "structure": {"cell": {"a": 12.121}, "sites": [["Fr", "8c", 0.25, 0.25, 0.25], ["Li", "4a", 0, 0, 0], ["La", "4b", 0.5, 0.5, 0.5], ["I", "24e", 0.2421, 0, 0]], "relaxed_in": "r²SCAN+rVV10", "before_relaxation": {"source": "a guess, made by putting other elements into another crystal's structure, with its cell estimated from like compounds, by learned potentials and a fit to DFT's volumes", "space_group": "Fm-3m", "cell": {"a": 12.321}, "sites": [["Fr", "8c", 0.25, 0.25, 0.25], ["Li", "4a", 0, 0, 0], ["La", "4b", 0.5, 0.5, 0.5], ["I", "24e", 0.2422, 0, 0]]}}, "notes_on_the_results": {"notes": ["Through its 6 I, Li shares corners with 6 La. Through its 6 I, La shares corners with 6 Li. That count leaves out Fr.", "The formation energy is relative to bcc Fr (a calculated form, as the solid has never been made), bcc Li, double hcp La and solid I₂.", "The relaxed crystal is itself among the listed phases, one built by analogy with a form of Cs₂LiPrI₆.", "No moments survive from a start with parallel spins.", "The band gap is direct, at Γ."]}, "run_times": {"relaxation_and_ground_state": ["The learned potential PET-MAD, first guess at the structure, which DFT may not use (10 atoms): 12 s on 4 vCPUs (AMD EPYC).", "Our DFT code, r²SCAN+rVV10 single point, 2 runs (10 atoms): 24 s (16 k-points) and 31 s (3×3×3 k-mesh, spin-polarised) on 4 vCPUs (AMD EPYC).", "Our DFT code, r²SCAN+rVV10 relaxation (10 atoms, 3×3×3 k-mesh, 6 steps): 94 s on 4 vCPUs (AMD EPYC).", "Our DFT code, r²SCAN+rVV10 relaxation (10 atoms, 5×5×5 k-mesh, 2 steps): 14 s on 16 vCPUs (AMD EPYC).", "Our DFT code, r²SCAN+rVV10 single point with band energies, 2 runs (10 atoms, 3×3×3 k-mesh): 21 s (bands at 2 k-points) and 30 s (bands at 22 k-points) on 4 vCPUs (AMD EPYC).", "Our DFT code, r²SCAN+rVV10+SOC single point with band energies, 2 runs (10 atoms, 16 k-points): 30 s (bands at 7 k-points) and 74 s (with a search for the band edges over many further k-points) on 16 vCPUs (AMD EPYC).", "Together these used 46 vCPU-minutes."]}}